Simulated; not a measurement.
{"formula": "Ni3Rh4Ir2", "space_group": "C2/m", "property": "band gap", "method": {"name": "HSE06, without phonons or spin–orbit coupling", "program": "dft", "known_error": "In our tests HSE06 closed several narrow gaps, of up to 0.3 eV, and an optical one of 0.75 eV. A zero can also be false where the real crystal has a lower symmetry."}, "notes": ["The remaining notes are on the crystal's structure and ground state.", "r²SCAN can give a metal moments that are too large, or that the real one lacks, and can choose the wrong order."], "values": {"band_gap_eV": 0.0}, "structure": {"cell": {"a": 8.376, "b": 3.715, "c": 7.908, "beta": 108.89}, "sites": [["Ni", "2a", 0, 0, 0], ["Ni", "4i", 0.3324, 0, 0.4439], ["Rh", "4i", 0.0023, 0, 0.3401], ["Rh", "4i", 0.3355, 0, 0.7766], ["Ir", "4i", 0.3332, 0, 0.1121]], "relaxed_in": "r²SCAN", "starting_structure": "a calculated one from the Alexandria database"}, "ground_state": {"method": "r²SCAN", "program": "dft", "energy_above_hull_meV_per_atom": 36, "band_gap_eV": 0.0, "band_gap_with_spin_orbit_eV": 0.0, "magnetic_order": "ferromagnetic"}, "notes_on_the_results": {"notes": ["Neither spin has a gap at the Fermi level in HSE06."]}, "run_times": {"this_property": ["HSE06 single point with band energies (9 atoms, 144 k-points, bands at 14 k-points, spin-polarised): 77 s on 16 vCPUs (AMD EPYC).", "HSE06 single point (9 atoms, 144 k-points, spin-polarised): 65 s on 16 vCPUs (AMD EPYC).", "Together these used 38 vCPU-minutes."]}}